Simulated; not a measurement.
{"formula": "CuAlS2", "space_group": "I-42d", "property": "point defect", "of": {"defect": "Mg on Al's site"}, "method": {"name": "HSE06 supercell at one k-point, with the atoms held where r²SCAN left them after a search in PBEsol, and corrected for its size", "program": "VASP 6.6.1, with our DFT code for the band gap and the permittivities, and pydefect 0.10.1 for the correction", "known_error": "Only two deep acceptors' levels were checked, which were 0.06 and 0.13 eV deeper than measured."}, "notes": ["Charges from +1 to −1 were calculated, in a supercell of 48 atoms whose images lie 9.9 Å apart. There, at one mean-value k-point, away from Γ, VASP relaxed six defect structures with PBEsol, and then, with r²SCAN, the best at each charge that the defect held. A relaxation stops, often at its first step in the second functional, once it is predicted to gain under 4 meV more in the first or 8 meV in the second, and that gain is counted. One that runs out of steps may have up to 50 meV left. The size correction (after Kumagai and Oba) uses a static permittivity of 7.8 to 8.1 by axis.", "Only the nearest neighbours are listed, so longer bonds may be left out.", "The remaining notes are on the crystal's structure and ground state.", "r²SCAN puts Cu's and Ag's filled d levels too high, so such a compound's gap is typically 0.6 to 1.1 eV too narrow, and can close."], "caution": "Some of these results are doubtful; see the notes after them.", "structure": {"cell": {"a": 5.294, "c": 10.478}, "sites": [["Cu", "4a", 0, 0, 0], ["Al", "4b", 0, 0, 0.5], ["S", "8d", 0.2568, 0.25, 0.125]], "relaxed_in": "r²SCAN", "starting_structure": "a measured one from the Crystallography Open Database"}, "values": {"host_band_gap_eV": 3.16, "stable_charges": [0, -1], "transition_levels": [{"charges": "0/-1", "above_valence_band_eV": null, "below_conduction_band_eV": null}]}, "ground_state": {"method": "r²SCAN", "program": "our DFT code", "energy_above_hull_meV_per_atom": 0, "magnetic_order": "none"}, "notes_on_the_results": {"notes": ["VASP then ran HSE06 on two of the defect's structures and on the perfect cell, with the atoms held. Those are the states that were stable in r²SCAN or might become so, and the hybrid hasn't tested any other charge. The valence-band top is the perfect cell's highest level, moved by r²SCAN's step from its k-point to the true top, and the gap of 3.2 eV is HSE06's by our DFT code.", "A carrier is widely spread in the hybrid. In so small a cell its exchange with itself and the size correction then make its level too deep, so that isn't settled. In our tests such acceptors came out 0.15 to 0.35 eV deeper than measured.", "As the Fermi level rises through the gap, the defect's charge goes from 0 to −1. (0/−1) isn't settled, and came out 0.32 eV above the valence-band top and 2.84 eV below the conduction-band bottom. No positive state was found to be stable in the gap.", "Counting from the valence-band top, the study from r²SCAN's energies, in the same gap, has (0/−1) at 0.12 eV.", "At a charge of −1, it has 4 S at 2.38 Å, where Al had 4 S at 2.26 Å. At a charge of 0, with one unpaired electron and 45% of the atoms' spin on five Cu, it has 4 S at 2.39 Å, where Al had 4 S at 2.26 Å.", "At a charge of 0 a carrier has a wide orbital, which in so small a cell gains up to 0.15 eV too much by exchange with itself, so it may be bound that much less.", "HSE06 often makes so wide a gap too narrow, by a few tenths of an eV or, in the widest, by over 2 eV, so levels may lie further from one edge or both than is given, and one just inside the true gap may be missed."]}, "run_times": {"this_property": ["Our DFT code, r²SCAN single point (8 atoms, 75 k-points): 2 s on 4 vCPUs (AMD EPYC).", "Our DFT code, HSE06 single point with band energies (8 atoms, 75 k-points, bands at 2 k-points): 17 s on 16 vCPUs (AMD EPYC).", "Our DFT code, r²SCAN single point with band energies (8 atoms, 147 k-points, bands at 4 k-points): 3 s on 4 vCPUs (AMD EPYC).", "Our DFT code, r²SCAN DFPT Γ-point phonons, permittivity and Born charges with their ground state (8 atoms, 5×5×5 k-mesh, 6×6×6 k-mesh for the field's response in a reduced basis): 66 s on 16 vCPUs (AMD EPYC).", "pydefect, finite-size charge corrections, 8 runs: 2 s each on 4 vCPUs (Intel Xeon), summing to 16 s.", "Its runs, timed or not, include those on the perfect crystal, and the semilocal search for the defect's structures."]}}